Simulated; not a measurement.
{"formula": "Ti3CuN", "space_group": "Cmcm", "property": "relaxed structure and formation energy", "method": {"name": "r²SCAN", "program": "dft", "known_error": "On compounds other than oxides and halides in our tests, it missed measured formation enthalpies by 0.06 eV per atom and volumes by 1.6% on average. Its competing phases and elements may have used any of our builds. Put on one zero, their energies agreed within 0.13 meV per atom in nine of ten, but about one magnetic run in fifty ended in another state."}, "notes": ["A learned potential took the relaxation's first steps, and DFT finished it. No distortion of lower symmetry was looked for, except any that an order of spins or orbitals brings, so the crystal may be unstable against one.", "The hull is built from a list of measured and predicted phases of these elements, in the same method. Most of those were relaxed by a learned potential and then loosely by DFT, which in a few left the potential's cell as it was.", "In our tests the cohesive energies of 22 transition metals missed by 0.4 eV per atom on average, and a compound carries its elements' errors in proportion.", "The states at the Fermi level are averaged over about 0.1 eV.", "A label such as Ti1 counts that element's sites, in the structure's order.", "The formation energy is relative to ω-Ti (lower in r²SCAN than its usual form), fcc Cu and N₂ molecules.", "Our list of phases has no other structure of this formula, so none was compared."], "structure": {"cell": {"a": 3.045, "b": 10.458, "c": 8.191}, "sites": [["Ti", "4c", 0, 0.0486, 0.25], ["Ti", "8f", 0, 0.3725, 0.0498], ["Cu", "4c", 0, 0.7483, 0.25], ["N", "4a", 0, 0, 0]], "relaxed_in": "r²SCAN", "before_relaxation": {"source": "a calculated one, made by putting other elements into a structure from the Materials Project or the Crystallography Open Database and relaxing it with the learned potential PET-OMat", "space_group": "Cmcm", "cell": {"a": 3.056, "b": 10.529, "c": 8.238}, "sites": [["Ti", "4c", 0, 0.048, 0.25], ["Ti", "8f", 0, 0.3735, 0.0493], ["Cu", "4c", 0, 0.7482, 0.25], ["N", "4a", 0, 0, 0]]}}, "values": {"formation_energy_eV_per_atom": -0.941, "energy_above_hull_meV_per_atom": 0, "cohesive_energy_eV_per_atom": 5.49, "band_gap_eV": 0.0, "states_at_fermi_level_per_eV_per_atom": 0.74, "unenhanced_sommerfeld_coefficient_mJ_per_K2_per_mol_of_atoms": 1.74, "density_g_per_cm3": 5.63, "volume_Å3_per_atom": 13.04, "magnetic_order": "none", "dimensions_of_bonding": 3, "is_polar": false, "nearest_neighbours_Å": {"Ti–N": 2.06, "Ti–Cu": 2.58}, "neighbours": {"Ti1": "2 N at 2.11 Å (152° apart), 3 Cu (2 at 2.58 and 1 at 3.14 Å) and 10 Ti (4 at 2.90, 4 at 3.00 and 2 at 3.04 Å)", "Ti2": "2 N at 2.06 Å (95° apart), 3 Cu (2 at 2.59 and 1 at 2.76 Å) and 10 Ti at 2.79 to 3.28 Å", "Cu": "9 Ti (8 at 2.58 to 2.76 and 1 at 3.14 Å) and 2 Cu at 3.04 Å", "N": "6 Ti (4 at 2.06 and 2 at 2.11 Å) [NTi₆ octahedron, angles 85 to 95°]"}, "lowest_mixture_of_other_formulas": [{"formula": "Ti2N", "space_group": "P4_2/mnm", "share_of_atoms": 0.6, "formation_energy_eV_per_atom": -1.458, "structure_is_from": "the Materials Project"}, {"formula": "TiCu", "space_group": "P4/nmm", "share_of_atoms": 0.4, "formation_energy_eV_per_atom": -0.143, "structure_is_from": "the Materials Project"}], "energy_above_that_mixture_meV_per_atom": -10}, "notes_on_the_results": {"notes": ["The relaxed crystal is itself among the listed phases, one from Alexandria.", "No lower state came from starting with parallel or opposed spins."]}, "run_times": {"relaxation_and_ground_state": ["The learned potential PET-MAD, first guess at the structure, which DFT may not use (10 atoms): 13 s on 4 vCPUs (AMD EPYC).", "r²SCAN single point, 10 runs: from 9 s (10 atoms, 288 k-points, light settings) to 79 s (20 atoms, 144 k-points, spin-polarised, light settings) on 4 vCPUs, summing to 4.3 min.", "r²SCAN single point (20 atoms, 144 k-points, spin-polarised, light settings): 14 s on 16 vCPUs (AMD EPYC).", "r²SCAN relaxation (10 atoms, 288 k-points, 6 steps): 68 s on 4 vCPUs (AMD EPYC 7R43).", "r²SCAN single point with band energies (10 atoms, 432 k-points, bands at 283 k-points): 19 s on 4 vCPUs (AMD EPYC 9R45).", "Together these used 28 vCPU-minutes."]}}